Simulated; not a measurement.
{"formula": "Ni14CuAl", "space_group": "Amm2", "property": "plasma frequency and Fermi velocity", "method": {"name": "r²SCAN", "program": "The DFT code and BoltzTraP2 26.3.1", "known_error": "In our tests on 28 metals, its plasma frequencies missed the measured ones by 13% in the median and were mostly too high, most of all in the magnets Fe and FeSn, at 1.7 and 2.6 times the measured."}, "notes": ["BoltzTraP2 interpolated the bands from 3726 irreducible k-points. The sums over the Fermi surface are at 300 K, without spin–orbit coupling. The plasma frequency is Drude's, unscreened. All electrons are taken to have one mean free path λ, which isn't calculated. Correlations that make electrons heavier are left out.", "These are the figures of the magnetic order that is given, and can change much with that order.", "The remaining notes are on the crystal's structure and ground state.", "r²SCAN can give a metal moments that are too large, or that the real one lacks, and can choose the wrong order."], "structure": {"cell": {"a": 8.102, "b": 4.944, "c": 8.55}, "sites": [["Ni", "2a", 0, 0, 0], ["Ni", "2a", 0, 0, 0.5001], ["Ni", "4c", 0.2493, 0, 0.1661], ["Ni", "4c", 0.2491, 0, 0.666], ["Ni", "4d", 0, 0.25, 0.2492], ["Ni", "4e", 0.5, 0.249, 0.5826], ["Ni", "8f", 0.2476, 0.2497, 0.4167], ["Cu", "2b", 0.5, 0, 0.8336], ["Al", "2b", 0.5, 0, 0.3333]], "relaxed_in": "r²SCAN", "starting_structure": "a calculated one from the Alexandria database"}, "values": {"plasma_frequency_eV": 5.03, "rms_fermi_velocity_1e5_m_per_s": 3.14, "resistivity_times_mean_free_path_1e-16_ohm_m2": 8.17, "lowest_plasma_frequency_eV": 4.63, "highest_plasma_frequency_eV": 5.35, "resistivity_times_mean_free_path_along_best_axis_1e-16_ohm_m2": 6.63, "resistivity_times_mean_free_path_along_worst_axis_1e-16_ohm_m2": 10.2, "spin_polarisation_of_current_percent": 54}, "ground_state": {"method": "r²SCAN", "program": "dft", "energy_above_hull_meV_per_atom": 44, "magnetic_order": "ferromagnetic"}, "notes_on_the_results": {"notes": ["The plasma frequency is 5.35 eV along b, 5.10 along c and 4.63 along a, with a root mean square of 5.03.", "The resistivity times λ is 6.63 × 10⁻¹⁶ Ω m² along b, 8.48 along c and 10.2 along a, with a harmonic mean of 8.17.", "The mean plasma frequency is 4.41 eV for the majority spin and 2.43 eV for the minority spin, which add in squares. In these sums the two spins have 0.18 and 0.88 states per eV and atom, with root-mean-square velocities of 6.68 and 1.66 × 10⁵ m/s. With one relaxation time, the current's spin polarisation is 54%, in favour of the majority spin."]}, "run_times": {"this_property": ["r²SCAN single point with band energies, 33 runs (16 atoms, 1,296 k-points, spin-polarised): from 96 s to 6.6 min (both of those: bands at 266 k-points) on 16 vCPUs, summing to 2.2 h.", "BoltzTraP2, band interpolation and Boltzmann transport, 4 runs (16 atoms): from 20 s (29 bands, 93 irreducible k-points) to 40 s (30 bands, 1,379 irreducible k-points) on 4 vCPUs (AMD EPYC), summing to 1.9 min.", "BoltzTraP2, band interpolation and Boltzmann transport (16 atoms, 30 bands, 3,726 irreducible k-points): 1.7 min on 32 vCPUs (Intel Xeon).", "Together these used 36 vCPU-hours."]}}